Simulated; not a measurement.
{"formula": "Ba4Bi2O", "space_group": "I4/mmm", "property": "quasiparticle band gap", "method": {"name": "G₀W₀ from r²SCAN, without phonons or spin–orbit coupling, but for the values that name the coupling", "program": "dft", "known_error": "In our tests on nine simple compounds of Tl, Pb or Bi, G₀W₀ from r²SCAN was 0.3 eV too wide on average with spin–orbit coupling."}, "notes": ["For the gap with spin–orbit coupling, each band edge is moved as the coupling moves it in r²SCAN.", "The DFT code gives the quasiparticle levels, and our own scripts extrapolate them in plane waves and k-points and interpolate them onto a denser mesh of k-points.", "Coordinates of k are in the reciprocal axes of the conventional cell.", "The remaining notes are on the crystal's structure and ground state.", "The ground state's two gaps alone don't show whether spin–orbit coupling has inverted the bands."], "caution": "Some of these results are doubtful; see the notes after them.", "values": {"band_gap_eV": 1.38, "gap_type": "direct, or nearly so", "valence_top_at": "zone-boundary point k = (0, 0, 1)", "conduction_bottom_at": "zone-boundary point k = (0, 0, 1)", "least_direct_gap_eV": 1.38, "numerical_error_eV": 0.06, "quasiparticle_weight_at_valence_top": 0.76, "quasiparticle_weight_at_conduction_bottom": 0.77, "gap_between_the_same_states_in_r²SCAN_eV": 0.87, "gap_between_the_same_states_with_bare_exchange_eV": 5.3, "band_gap_with_spin_orbit_eV": 0.87, "gap_type_with_spin_orbit": "direct", "least_direct_gap_with_spin_orbit_eV": 0.87}, "structure": {"cell": {"a": 5.285, "c": 18.475}, "sites": [["Ba", "4c", 0, 0.5, 0], ["Ba", "4e", 0, 0, 0.1693], ["Bi", "4e", 0, 0, 0.3615], ["O", "2a", 0, 0, 0]], "relaxed_in": "r²SCAN+rVV10", "starting_structure": "a calculated one from the Open Quantum Materials Database"}, "ground_state": {"method": "r²SCAN+rVV10", "program": "dft", "energy_above_hull_meV_per_atom": 0, "band_gap_eV": 0.84, "band_gap_with_spin_orbit_eV": 0.33, "magnetic_order": "none"}, "notes_on_the_results": {"notes": ["G₀W₀ starts from r²SCAN without rVV10, whose gap on this structure is 0.87 eV.", "Other k-points, in another valley or along a flat band, lie so near an edge in energy that whether the gap is direct is too close to tell. Taken at face value, the valence band is 0.04 eV lower at Γ than at the zone-boundary point k = (0, 0, 1).", "On 72 k-points, with the screening and the empty bands cut off at 100 eV, G₀W₀'s gap is an unconverged 1.25 eV. Extrapolating the mesh, from 32 and 72 points, changes that by +0.02 eV. Extrapolating the basis, by runs with harder PAW files and cutoffs of up to 260 eV on a coarser mesh, and by a remainder that is fitted to higher cutoffs in small cells, changes it by +0.12 eV. The numerical error is about ±0.06 eV, mostly from the basis.", "With the coupling, r²SCAN's least direct gap is 0.36 eV. Its bands are taken not to be inverted, since the states on the gap's two sides don't exchange their weights on the elements."]}, "run_times": {"this_property": ["G₀W₀@r²SCAN quasiparticle energies with their ground state, 4 runs (7 atoms): from 15 s (2×2×2 k-mesh, 624 bands, 100 eV screening cutoff) to 62 s (2×2×2 k-mesh, 1,288 bands, 165 eV screening cutoff) on 4 vCPUs (AMD EPYC), summing to 2.3 min.", "G₀W₀@r²SCAN quasiparticle energies with their ground state, 2 runs (7 atoms): 28 s (72 k-points, 624 bands, 100 eV screening cutoff) and 82 s (2×2×2 k-mesh, 2,502 bands, 260 eV screening cutoff) on 16 vCPUs (AMD EPYC).", "r²SCAN+rVV10 single point with band energies (7 atoms, 100 k-points, bands at 14 k-points): 10 s on 4 vCPUs (AMD EPYC).", "r²SCAN single point, 2 runs (7 atoms): 6 s (36 k-points) and 8 s (147 k-points) on 4 vCPUs (AMD EPYC).", "r²SCAN single point with band energies, 2 runs (7 atoms, 100 k-points): 7 s (bands at 3 k-points) and 14 s (bands at 59 k-points) on 4 vCPUs (AMD EPYC).", "r²SCAN+SOC single point with band energies (7 atoms, 75 k-points, with a search for the band edges over many further k-points): 9 s on 16 vCPUs (AMD EPYC).", "r²SCAN+SOC single point with band energies (7 atoms, 75 k-points, bands at 7 k-points): 15 s on 4 vCPUs (AMD EPYC).", "r²SCAN single point with band energies (7 atoms, 75 k-points, bands at 7 k-points): 7 s on 4 vCPUs (AMD EPYC).", "Together these used 45 vCPU-minutes."]}}